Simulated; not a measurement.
{"formula": "RbZr2Se6", "space_group": "Immm", "property": "orbital make-up of the electronic states", "method": {"name": "r²SCAN+rVV10, with Löwdin's projections of the states", "program": "our DFT code", "known_error": "In our tests on 61 crystals, our DFT code and VASP agreed within 0.05 eV on a centre and 1 point on a share nine times in ten, but another choice of orbitals often changes a share by 10 to 60% of itself, and typically moves a centre by 0.1 eV, or by 0.3 for an early metal's d and 0.7 for a metal's p."}, "notes": ["Our DFT code projects the states on free atoms' orbitals, made orthogonal by Löwdin's method, and our own script averages over energy, so counts and shares are approximate.", "A shell's centre is the mean energy of the middle 80% of its filled states, over all its element's atoms, and its marks are the means around their 10% and 90% points. Its count includes its share of the bonds, so a formally empty shell has one too.", "Energies are from the Fermi level, and states are counted down to −17 eV. A shell may have gaps between its marks, so its centre is a mean and needn't be a level. Weight in a distant band can pull a mark far out, and the centre too.", "Densities of states are of both spins, and are converged to about 5%, except beside narrow peaks and in dips. Those at the Fermi level are averaged over about 0.1 eV, so beside a steep edge they take in its tail.", "The empty d shell of Rb isn't projected on, though those of Ca, Sr and Ba are. So the other atoms' figures take in part of that weight, and can read up to about a fifth higher than they would beside one of those three.", "The rest of the states lies in shells that aren't named, such as most elements' outer s, or in no orbital, as between the atoms. Most metals' empty p shells aren't projected on, so their neighbours' counts and shares take in part of that weight.", "These states are calculated without spin–orbit coupling, which would split Rb 4p and Se 4p."], "values": {"filled_shells": {"Rb 4p": {"electrons_per_atom": 6.0, "centre_eV": -11.97, "lower_mark_eV": -12.3, "upper_mark_eV": -11.8}, "Zr 4d": {"electrons_per_atom": 2.7, "centre_eV": null, "lower_mark_eV": null, "upper_mark_eV": -1.7}, "Se 4p": {"electrons_per_atom": 4.5, "centre_eV": -3.32, "lower_mark_eV": -5.6, "upper_mark_eV": -1.5}}, "states_at_the_fermi_level_per_eV_per_atom": 0.074, "mean_states_per_eV_per_atom_in_ranges_from_the_fermi_level": {"−1.5 to 0 eV": 0.2, "−0.3 to 0 eV": 0.074, "0 to 0.3 eV": 0.1, "0 to 1.5 eV": 0.22}, "shares_at_the_fermi_level_percent": {"Se 4p": 77, "Zr 4d": 13, "the rest": 10}, "states_at_the_fermi_level_per_eV_per_atom_of_its_element": {"Zr 4d": 0.043, "Se 4p": 0.086}}, "structure": {"cell": {"a": 3.787, "b": 5.336, "c": 22.805}, "sites": [["Rb", "2a", 0, 0, 0], ["Zr", "4i", 0, 0, 0.1832], ["Se", "4j", 0.5, 0, 0.2698], ["Se", "8l", 0, 0.2519, 0.3853]], "relaxed_in": "r²SCAN+rVV10", "starting_structure": "a calculated one, made by putting other elements into a structure from the Materials Project or the Crystallography Open Database and relaxing it with the learned potential PET-OMat"}, "ground_state": {"method": "r²SCAN+rVV10", "program": "our DFT code", "energy_above_hull_meV_per_atom": 0, "magnetic_order": "none"}, "notes_on_the_results": {"notes": ["Part of Zr 4d lies far down, among the s bands, which pull its lower mark down to −9.9 eV, and can pull its centre too, which comes out at −3.53 eV, so neither is given as a value.", "Within 1.5 eV of the Fermi level the density of states, per eV and atom and averaged over about 0.1 eV, is highest (0.63) at the lower end of that range. Within 1.5 eV of the Fermi level it is lowest (0.073) at −0.10 eV."]}, "run_times": {"this_property": ["Our DFT code, r²SCAN+rVV10 single point with density of states (9 atoms, 10×10×10 k-mesh, 18×18×18 k-mesh for the density of states): 2.0 min on 16 vCPUs (Intel Xeon)."]}}